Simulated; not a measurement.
{"material": "amorphous Zn₀.₆Ho₀.₄O₁.₂ on GaN", "family": "amorphous insulators on GaN and silicon carbide", "design": {"channel": "GaN", "host": "Zn", "guest": "Ho", "share": 0.4, "nitrogen": 0}, "what": "one periodic stack of amorphous Zn₀.₆Ho₀.₄O₁.₂ and GaN(0001), with two interfaces", "formula": "Ga120Ho22Zn33H18N120O75", "method": "Quenched from the melt with the learned potential PET-MAD, and partly relaxed in r²SCAN (our DFT code) with the channel's inner planes held. The barriers use this stack's line-up, HSE06 edges for the channel, and dielectric-dependent PBE0 edges for the vibrating glass. The channel is two mirrored halves, whose backs are capped with hydrogen and face each other across a gap.", "check_against_measurements": {"summary": "Barriers for holes were compared with 18 photoemission values from three groups, mostly of simple oxides on GaN. A change of insulator within one group's values was 0.63 eV off, against 1.03 eV for predicting no change, but among the metal oxides alone it was hardly better than predicting no change. Barriers for electrons failed the same check (1.6 eV off, no better than no change), and oxynitrides, the interface's own dipole and the other properties are unchecked.", "properties": {"barrier for holes": {"bar": "missed, with an error in a change of 0.63 eV, where 0.5 was allowed and predicting no change gives 1.03", "least_change_taken_as_resolved": "0.65 eV"}}, "failed": {"barrier for electrons": "an error in a change of 1.63 eV, against a bar of 0.50 and 1.60 for predicting no change"}}, "known_limit": "Against 12 measured cases on GaN and SiC, ten of this method's conduction edges were within about 0.8 eV, as often high as low. MgO's was about 3 eV too low, and that of an oxide of Al and Ti 1.5 eV too high. So a change in the barrier for electrons between insulators was no better than predicting none. Where our DFT code holds a lanthanide's 4f shell in the core, it uses pslibrary's PAW files with an added f projector. That projector was set by agreement with VASP, so a repeat in VASP isn't wholly independent.", "caveats": ["The learned potential treated Ho as Y. DFT has Ho with its 4f shell in the core, so the edges leave out any 4f levels.", "By our own rule, a cell is partly crystallised if its cations' strongest Bragg peak is over half a perfect crystal's. Glassy ones have 0.15 to 0.4 of it, and some lie between.", "The hybrid's gaps of these glasses can miss those of real films by about 2 eV either way. Silica's is 9.9 eV against a measured 8.9 (Afanas'ev and Stesmans, 2000), and MgO's barriers on GaN are 2.3 eV for holes and 0.1 for electrons, against a measured 1.2 and 2.8 (Supardan and colleagues, 2019)."], "against_photoemission": "This very pair wasn't compared. In the check's ZnO on GaN, the barrier for holes is 0.71 eV below one group's measured value. This design may miss by another amount.", "quench_ps": 14.1, "partly_crystallised": false, "strongest_bragg_peak_of_the_cations": 0.274, "barriers_ev": {"electrons": -0.091, "holes": 1.085}, "r2scan_gap_at_one_k_point_ev": 2.105, "largest_force_left_ev_angstrom": 0.13, "structure_from_learned_potential": {"lattice_angstrom": [[9.567, 5.524, 0.0], [-9.567, 5.524, 0.0], [0.0, 0.0, 47.177]], "sites_fractional": [["Ga", 0.0048, 0.5061, 0.5934], ["Ga", 0.1711, 0.8361, 0.5948], ["Ga", 0.0031, 0.005, 0.5968], ["Ga", 0.1688, 0.3368, 0.5949], ["Ga", 0.3338, 0.669, 0.5949], ["Ga", 0.3345, 0.1704, 0.5945], ["Ga", 0.5025, 0.5037, 0.5952], ["Ga", 0.671, 0.8395, 0.593], ["Ga", 0.5063, 0.0026, 0.594], ["Ga", 0.6676, 0.3352, 0.5926], ["Ga", 0.8353, 0.6668, 0.5938], ["Ga", 0.8389, 0.1729, 0.5954], ["N", 0.1696, 0.6712, 0.5803], ["N", 0.3381, 0.0042, 0.5816], ["N", 0.1675, 0.1683, 0.5814], ["N", 0.3358, 0.5027, 0.5816], ["N", 0.5019, 0.8348, 0.5806], ["N", 0.5002, 0.3361, 0.5808], ["N", 0.6699, 0.6703, 0.581], ["N", 0.8393, 0.0066, 0.5814], ["N", 0.6715, 0.1692, 0.5808], ["N", 0.8357, 0.502, 0.5803], ["N", 0.0025, 0.8374, 0.5822], ["N", 0.003, 0.3378, 0.581], ["Ga", 0.1673, 0.6674, 0.5394], ["Ga", 0.334, 0.0006, 0.5399], ["Ga", 0.1663, 0.1666, 0.5401], ["Ga", 0.3336, 0.5003, 0.5401], ["Ga", 0.4998, 0.8332, 0.5395], ["Ga", 0.4995, 0.3337, 0.5396], ["Ga", 0.6668, 0.6667, 0.5397], ["Ga", 0.8349, 0.0014, 0.54], ["Ga", 0.6676, 0.1667, 0.5395], ["Ga", 0.8339, 0.5004, 0.5392], ["Ga", 0.0005, 0.8344, 0.5403], ["Ga", 0.0003, 0.3336, 0.5398], ["N", 0.0, 0.5, 0.5261], ["N", 0.1667, 0.8333, 0.5261], ["N", 0.0, 0.0, 0.5261], ["N", 0.1667, 0.3333, 0.5261], ["N", 0.3333, 0.6667, 0.5261], ["N", 0.3333, 0.1667, 0.5261], ["N", 0.5, 0.5, 0.5261], ["N", 0.6667, 0.8333, 0.5261], ["N", 0.5, 0.0, 0.5261], ["N", 0.6667, 0.3333, 0.5261], ["N", 0.8333, 0.6667, 0.5261], ["N", 0.8333, 0.1667, 0.5261], ["Ga", 0.0, 0.5, 0.4846], ["Ga", 0.1667, 0.8333, 0.4846], ["Ga", 0.0, 0.0, 0.4846], ["Ga", 0.1667, 0.3333, 0.4846], ["Ga", 0.3333, 0.6667, 0.4846], ["Ga", 0.3333, 0.1667, 0.4846], ["Ga", 0.5, 0.5, 0.4846], ["Ga", 0.6667, 0.8333, 0.4846], ["Ga", 0.5, 0.0, 0.4846], ["Ga", 0.6667, 0.3333, 0.4846], ["Ga", 0.8333, 0.6667, 0.4846], ["Ga", 0.8333, 0.1667, 0.4846], ["N", 0.1667, 0.6667, 0.4711], ["N", 0.3333, 1.0, 0.4711], ["N", 0.1667, 0.1667, 0.4711], ["N", 0.3333, 0.5, 0.4711], ["N", 0.5, 0.8333, 0.4711], ["N", 0.5, 0.3333, 0.4711], ["N", 0.6667, 0.6667, 0.4711], ["N", 0.8333, 1.0, 0.4711], ["N", 0.6667, 0.1667, 0.4711], ["N", 0.8333, 0.5, 0.4711], ["N", 0.0, 0.8333, 0.4711], ["N", 1.0, 0.3333, 0.4711], ["Ga", 0.1667, 0.6667, 0.4296], ["Ga", 0.3333, 1.0, 0.4296], ["Ga", 0.1667, 0.1667, 0.4296], ["Ga", 0.3333, 0.5, 0.4296], ["Ga", 0.5, 0.8333, 0.4296], ["Ga", 0.5, 0.3333, 0.4296], ["Ga", 0.6667, 0.6667, 0.4296], ["Ga", 0.8333, 1.0, 0.4296], ["Ga", 0.6667, 0.1667, 0.4296], ["Ga", 0.8333, 0.5, 0.4296], ["Ga", 0.0, 0.8333, 0.4296], ["Ga", 1.0, 0.3333, 0.4296], ["N", 0.0, 0.5, 0.416], ["N", 0.1667, 0.8333, 0.416], ["N", 0.0, 0.0, 0.416], ["N", 0.1667, 0.3333, 0.416], ["N", 0.3333, 0.6667, 0.416], ["N", 0.3333, 0.1667, 0.416], ["N", 0.5, 0.5, 0.416], ["N", 0.6667, 0.8333, 0.416], ["N", 0.5, 0.0, 0.416], ["N", 0.6667, 0.3333, 0.416], ["N", 0.8333, 0.6667, 0.416], ["N", 0.8333, 0.1667, 0.416], ["Ga", 0.0, 0.5, 0.3745], ["Ga", 0.1667, 0.8333, 0.3745], ["Ga", 0.0, 0.0, 0.3745], ["Ga", 0.1667, 0.3333, 0.3745], ["Ga", 0.3333, 0.6667, 0.3745], ["Ga", 0.3333, 0.1667, 0.3745], ["Ga", 0.5, 0.5, 0.3745], ["Ga", 0.6667, 0.8333, 0.3745], ["Ga", 0.5, 0.0, 0.3745], ["Ga", 0.6667, 0.3333, 0.3745], ["Ga", 0.8333, 0.6667, 0.3745], ["Ga", 0.8333, 0.1667, 0.3745], ["N", 0.1667, 0.6667, 0.361], ["N", 0.3333, 1.0, 0.361], ["N", 0.1667, 0.1667, 0.361], ["N", 0.3333, 0.5, 0.361], ["N", 0.5, 0.8333, 0.361], ["N", 0.5, 0.3333, 0.361], ["N", 0.6667, 0.6667, 0.361], ["N", 0.8333, 1.0, 0.361], ["N", 0.6667, 0.1667, 0.361], ["N", 0.8333, 0.5, 0.361], ["N", 0.0, 0.8333, 0.361], ["N", 1.0, 0.3333, 0.361], ["H", 0.3333, 1.0, 0.3393], ["H", 0.1667, 0.1667, 0.3393], ["H", 0.3333, 0.5, 0.3393], ["H", 0.5, 0.8333, 0.3393], ["H", 0.6667, 0.6667, 0.3393], ["H", 0.6667, 0.1667, 0.3393], ["H", 0.8333, 0.5, 0.3393], ["H", 0.0, 0.8333, 0.3393], ["H", 1.0, 0.3333, 0.3393], ["Ga", 0.004, 0.5038, 0.9985], ["Ga", 0.1599, 0.8289, 0.0007], ["Ga", 0.9994, 0.0016, 0.9986], ["Ga", 0.1639, 0.3327, 0.0026], ["Ga", 0.3289, 0.6645, 0.0026], ["Ga", 0.3312, 0.1643, 0.0012], ["Ga", 0.4978, 0.5035, 0.9987], ["Ga", 0.6665, 0.837, 0.0001], ["Ga", 0.4937, 0.9953, 0.0007], ["Ga", 0.6634, 0.3356, 1.0], ["Ga", 0.8351, 0.6687, 0.9962], ["Ga", 0.8266, 0.1712, 0.9997], ["N", 0.1631, 0.6658, 0.0149], ["N", 0.3294, 0.9971, 0.0139], ["N", 0.1649, 0.1642, 0.0141], ["N", 0.3331, 0.4994, 0.0148], ["N", 0.4994, 0.8332, 0.0141], ["N", 0.4969, 0.3351, 0.0131], ["N", 0.6682, 0.6692, 0.0121], ["N", 0.8331, 0.0054, 0.0125], ["N", 0.6588, 0.1657, 0.0136], ["N", 0.8337, 0.5022, 0.0118], ["N", 0.9943, 0.8342, 0.0131], ["N", 0.9945, 0.3338, 0.0137], ["Ga", 0.1656, 0.6662, 0.0555], ["Ga", 0.3327, 0.9993, 0.0552], ["Ga", 0.1661, 0.1656, 0.0552], ["Ga", 0.3343, 0.4999, 0.0555], ["Ga", 0.5004, 0.8335, 0.0553], ["Ga", 0.4998, 0.334, 0.0547], ["Ga", 0.6676, 0.6668, 0.054], ["Ga", 0.8339, 0.001, 0.0544], ["Ga", 0.6658, 0.1667, 0.055], ["Ga", 0.8341, 0.5012, 0.0539], ["Ga", 0.9984, 0.8331, 0.0544], ["Ga", 0.9988, 0.3339, 0.055], ["N", 0.0, 0.5, 0.0686], ["N", 0.1667, 0.8333, 0.0686], ["N", 0.0, 0.0, 0.0686], ["N", 0.1667, 0.3333, 0.0686], ["N", 0.3333, 0.6667, 0.0686], ["N", 0.3333, 0.1667, 0.0686], ["N", 0.5, 0.5, 0.0686], ["N", 0.6667, 0.8333, 0.0686], ["N", 0.5, 0.0, 0.0686], ["N", 0.6667, 0.3333, 0.0686], ["N", 0.8333, 0.6667, 0.0686], ["N", 0.8333, 0.1667, 0.0686], ["Ga", 0.0, 0.5, 0.1101], ["Ga", 0.1667, 0.8333, 0.1101], ["Ga", 0.0, 0.0, 0.1101], ["Ga", 0.1667, 0.3333, 0.1101], ["Ga", 0.3333, 0.6667, 0.1101], ["Ga", 0.3333, 0.1667, 0.1101], ["Ga", 0.5, 0.5, 0.1101], ["Ga", 0.6667, 0.8333, 0.1101], ["Ga", 0.5, 0.0, 0.1101], ["Ga", 0.6667, 0.3333, 0.1101], ["Ga", 0.8333, 0.6667, 0.1101], ["Ga", 0.8333, 0.1667, 0.1101], ["N", 0.1667, 0.6667, 0.1237], ["N", 0.3333, 1.0, 0.1237], ["N", 0.1667, 0.1667, 0.1237], ["N", 0.3333, 0.5, 0.1237], ["N", 0.5, 0.8333, 0.1237], ["N", 0.5, 0.3333, 0.1237], ["N", 0.6667, 0.6667, 0.1237], ["N", 0.8333, 1.0, 0.1237], ["N", 0.6667, 0.1667, 0.1237], ["N", 0.8333, 0.5, 0.1237], ["N", 0.0, 0.8333, 0.1237], ["N", 1.0, 0.3333, 0.1237], ["Ga", 0.1667, 0.6667, 0.1652], ["Ga", 0.3333, 1.0, 0.1652], ["Ga", 0.1667, 0.1667, 0.1652], ["Ga", 0.3333, 0.5, 0.1652], ["Ga", 0.5, 0.8333, 0.1652], ["Ga", 0.5, 0.3333, 0.1652], ["Ga", 0.6667, 0.6667, 0.1652], ["Ga", 0.8333, 1.0, 0.1652], ["Ga", 0.6667, 0.1667, 0.1652], ["Ga", 0.8333, 0.5, 0.1652], ["Ga", 0.0, 0.8333, 0.1652], ["Ga", 1.0, 0.3333, 0.1652], ["N", 0.0, 0.5, 0.1787], ["N", 0.1667, 0.8333, 0.1787], ["N", 0.0, 0.0, 0.1787], ["N", 0.1667, 0.3333, 0.1787], ["N", 0.3333, 0.6667, 0.1787], ["N", 0.3333, 0.1667, 0.1787], ["N", 0.5, 0.5, 0.1787], ["N", 0.6667, 0.8333, 0.1787], ["N", 0.5, 0.0, 0.1787], ["N", 0.6667, 0.3333, 0.1787], ["N", 0.8333, 0.6667, 0.1787], ["N", 0.8333, 0.1667, 0.1787], ["Ga", 0.0, 0.5, 0.2202], ["Ga", 0.1667, 0.8333, 0.2202], ["Ga", 0.0, 0.0, 0.2202], ["Ga", 0.1667, 0.3333, 0.2202], ["Ga", 0.3333, 0.6667, 0.2202], ["Ga", 0.3333, 0.1667, 0.2202], ["Ga", 0.5, 0.5, 0.2202], ["Ga", 0.6667, 0.8333, 0.2202], ["Ga", 0.5, 0.0, 0.2202], ["Ga", 0.6667, 0.3333, 0.2202], ["Ga", 0.8333, 0.6667, 0.2202], ["Ga", 0.8333, 0.1667, 0.2202], ["N", 0.1667, 0.6667, 0.2338], ["N", 0.3333, 1.0, 0.2338], ["N", 0.1667, 0.1667, 0.2338], ["N", 0.3333, 0.5, 0.2338], ["N", 0.5, 0.8333, 0.2338], ["N", 0.5, 0.3333, 0.2338], ["N", 0.6667, 0.6667, 0.2338], ["N", 0.8333, 1.0, 0.2338], ["N", 0.6667, 0.1667, 0.2338], ["N", 0.8333, 0.5, 0.2338], ["N", 0.0, 0.8333, 0.2338], ["N", 1.0, 0.3333, 0.2338], ["H", 0.3333, 1.0, 0.2554], ["H", 0.1667, 0.1667, 0.2554], ["H", 0.3333, 0.5, 0.2554], ["H", 0.5, 0.8333, 0.2554], ["H", 0.6667, 0.6667, 0.2554], ["H", 0.6667, 0.1667, 0.2554], ["H", 0.8333, 0.5, 0.2554], ["H", 0.0, 0.8333, 0.2554], ["H", 1.0, 0.3333, 0.2554], ["O", 0.0341, 0.6767, 0.6878], ["O", 0.2605, 0.4417, 0.7448], ["Ho", 0.1802, 0.1977, 0.6637], ["O", 0.5552, 0.7052, 0.8509], ["Ho", 0.0253, 0.6913, 0.9259], ["Ho", 0.4775, 0.8348, 0.8286], ["Zn", 0.1757, 0.1835, 0.9462], ["O", 0.7919, 0.1782, 0.96], ["O", 0.7672, 0.5351, 0.8335], ["O", 0.5492, 0.0756, 0.7391], ["Zn", 0.6849, 0.5469, 0.7536], ["Zn", 0.6092, 0.1463, 0.9426], ["O", 0.5262, 0.7348, 0.6844], ["Ho", 0.6958, 0.4227, 0.8751], ["Zn", 0.7866, 0.1991, 0.8356], ["O", 0.8522, 0.4519, 0.9063], ["Ho", 0.9381, 0.9246, 0.7912], ["Zn", 0.546, 0.073, 0.8748], ["O", 0.3306, 0.164, 0.7388], ["Ho", 0.4827, 0.3324, 0.934], ["O", 0.5294, 0.2096, 0.6801], ["Zn", 0.5065, 0.3436, 0.651], ["Zn", 0.128, 0.0518, 0.7236], ["O", 0.8199, 0.8407, 0.8304], ["Zn", 0.9749, 0.6881, 0.7585], ["Zn", 0.7345, 0.879, 0.8647], ["O", 0.1509, 0.4918, 0.6845], ["O", 0.6784, 0.8482, 0.6322], ["O", 0.6552, 0.3298, 0.9604], ["Ho", 0.2907, 0.6015, 0.7741], ["Ho", 0.3593, 0.0141, 0.7662], ["O", 0.0031, 0.0237, 0.959], ["Zn", 0.9008, 0.7252, 0.8447], ["O", 0.7665, 0.9693, 0.763], ["O", 0.6685, 0.8551, 0.9601], ["Zn", 0.3006, 0.972, 0.9449], ["O", 0.8299, 0.5066, 0.7417], ["Zn", 0.1065, 0.6892, 0.8087], ["Ho", 0.6838, 0.6924, 0.9341], ["O", 0.1596, 0.3286, 0.9645], ["Zn", 0.6709, 0.6803, 0.6477], ["O", 0.1541, 0.3261, 0.6336], ["Ho", 0.2994, 0.2981, 0.7696], ["O", 0.8477, 0.1841, 0.6354], ["Zn", 0.9278, 0.1281, 0.7374], ["O", 0.1448, 0.8587, 0.7474], ["O", 0.4879, 0.9759, 0.7955], ["O", 0.5797, 0.6199, 0.7343], ["O", 0.6655, 0.3337, 0.6317], ["O", 0.8326, 0.6533, 0.6338], ["O", 0.3345, 0.8424, 0.6866], ["O", 0.8285, 0.7216, 0.775], ["O", 0.1453, 0.8192, 0.9627], ["O", 0.5065, 0.704, 0.793], ["O", 0.28, 0.3058, 0.9128], ["Zn", 0.1819, 0.6609, 0.6578], ["Zn", 0.596, 0.7863, 0.7573], ["Ho", 0.5861, 0.3011, 0.8104], ["O", 0.9724, 0.3216, 0.8501], ["Zn", 0.6792, 0.7308, 0.7054], ["O", 0.3342, 0.1765, 0.6343], ["Zn", 0.6808, 0.1847, 0.6539], ["O", 0.4747, 0.9746, 0.96], ["Ho", 0.6256, 0.6184, 0.8154], ["O", 0.9835, 0.7561, 0.8811], ["O", 0.1801, 0.1123, 0.8551], ["O", 0.2329, 0.4461, 0.8689], ["O", 0.6742, 0.0114, 0.8521], ["O", 0.8139, 0.8079, 0.6791], ["Ho", 0.8261, 0.011, 0.665], ["O", 0.3239, 0.6589, 0.9644], ["O", 0.061, 0.5709, 0.7739], ["Zn", 0.6622, 0.0684, 0.7724], ["O", 0.0034, 0.1178, 0.6975], ["O", 0.1781, 0.8436, 0.634], ["O", 0.0677, 0.0984, 0.7592], ["O", 0.136, 0.593, 0.9034], ["Ho", 0.3608, 0.0118, 0.6587], ["Zn", 0.8445, 0.3727, 0.9437], ["Zn", 0.1575, 0.4509, 0.8322], ["O", 0.3606, 0.166, 0.7991], ["Zn", 0.309, 0.2628, 0.8311], ["O", 0.3279, 0.152, 0.9609], ["O", 0.5515, 0.1909, 0.9072], ["O", 0.4928, 0.4094, 0.8445], ["Zn", 0.02, 0.3649, 0.6515], ["O", 0.0753, 0.8326, 0.8191], ["O", 0.8412, 0.6739, 0.9564], ["Ho", 0.9755, 0.4749, 0.7105], ["O", 0.1798, 0.9997, 0.6871], ["O", 0.636, 0.2373, 0.8501], ["Zn", 0.5011, 0.8202, 0.6502], ["Zn", 0.696, 0.1961, 0.7121], ["Zn", 0.1874, 0.8267, 0.71], ["O", 0.5108, 0.5112, 0.9596], ["Zn", 0.4801, 0.8057, 0.946], ["O", 0.6024, 0.5114, 0.9038], ["Ho", 0.0024, 0.8226, 0.6602], ["Zn", 0.4338, 0.2495, 0.7074], ["Zn", 0.9865, 0.4156, 0.8867], ["O", 0.7786, 0.8822, 0.9038], ["O", 0.5217, 0.5092, 0.6343], ["O", 0.0107, 0.5186, 0.6328], ["Zn", 0.8338, 0.4859, 0.6493], ["O", 0.979, 0.25, 0.911], ["O", 0.3317, 0.6829, 0.6333], ["O", 0.3691, 0.3588, 0.6871], ["O", 0.6681, 0.0387, 0.6876], ["Ho", 0.8542, 0.0506, 0.9348], ["O", 0.0044, 0.0075, 0.6368], ["O", 0.5482, 0.4404, 0.7823], ["Zn", 0.879, 0.3895, 0.7695], ["O", 0.8767, 0.2725, 0.7362], ["O", 0.432, 0.687, 0.9111], ["O", 0.4086, 0.7484, 0.7395], ["Ho", 0.2097, 0.4939, 0.9352], ["O", 0.8267, 0.3533, 0.6796], ["O", 0.0195, 0.5091, 0.959], ["O", 0.2367, 0.3678, 0.8071], ["O", 0.2468, 0.6487, 0.8199], ["O", 0.7524, 0.2498, 0.795], ["O", 0.3775, 0.8968, 0.8624], ["Ho", 0.3555, 0.5419, 0.7043], ["Zn", 0.3132, 0.7613, 0.8945], ["Ho", 0.1089, 0.2346, 0.879], ["O", 0.2374, 0.8864, 0.9089], ["Ho", 0.4447, 0.5353, 0.879], ["O", 0.5243, 0.0056, 0.6335], ["Zn", 0.5025, 0.8954, 0.7104], ["Ho", 0.1839, 0.9215, 0.8652]]}, "structure_after_r2scan": {"lattice_angstrom": [[9.567, 5.524, 0.0], [-9.567, 5.524, 0.0], [0.0, 0.0, 47.177]], "sites_fractional": [["Ga", 0.0032, 0.502, 0.5946], ["Ga", 0.1678, 0.8329, 0.5955], ["Ga", 0.0018, 0.0033, 0.5969], ["Ga", 0.167, 0.3359, 0.5949], ["Ga", 0.3336, 0.6679, 0.5952], ["Ga", 0.3328, 0.1672, 0.594], ["Ga", 0.4983, 0.4974, 0.5941], ["Ga", 0.6694, 0.8374, 0.5934], ["Ga", 0.5045, 0.0003, 0.5943], ["Ga", 0.6658, 0.3325, 0.5929], ["Ga", 0.8312, 0.6648, 0.5956], ["Ga", 0.8363, 0.1711, 0.5954], ["N", 0.1673, 0.6683, 0.581], ["N", 0.3353, 0.0, 0.5818], ["N", 0.1661, 0.1671, 0.5814], ["N", 0.3338, 0.5015, 0.5812], ["N", 0.5012, 0.8336, 0.5807], ["N", 0.4991, 0.332, 0.5802], ["N", 0.6674, 0.6673, 0.5814], ["N", 0.8377, 0.0046, 0.5816], ["N", 0.669, 0.167, 0.5808], ["N", 0.835, 0.5017, 0.5814], ["N", 0.9991, 0.8339, 0.5828], ["N", 0.0009, 0.3357, 0.5809], ["Ga", 0.1668, 0.667, 0.5399], ["Ga", 0.3336, 0.9998, 0.5401], ["Ga", 0.1661, 0.1665, 0.5401], ["Ga", 0.3331, 0.5002, 0.5399], ["Ga", 0.4998, 0.8331, 0.5396], ["Ga", 0.4995, 0.3331, 0.5393], ["Ga", 0.667, 0.6667, 0.5399], ["Ga", 0.8347, 0.0013, 0.5401], ["Ga", 0.6672, 0.1663, 0.5396], ["Ga", 0.8341, 0.5008, 0.5398], ["Ga", 0.9998, 0.8337, 0.5406], ["Ga", 0.0001, 0.3336, 0.5398], ["N", 0.0, 0.5, 0.5261], ["N", 0.1667, 0.8333, 0.5261], ["N", 0.0, 0.0, 0.5261], ["N", 0.1667, 0.3333, 0.5261], ["N", 0.3333, 0.6667, 0.5261], ["N", 0.3333, 0.1667, 0.5261], ["N", 0.5, 0.5, 0.5261], ["N", 0.6667, 0.8333, 0.5261], ["N", 0.5, 0.0, 0.5261], ["N", 0.6667, 0.3333, 0.5261], ["N", 0.8333, 0.6667, 0.5261], ["N", 0.8333, 0.1667, 0.5261], ["Ga", 0.0, 0.5, 0.4846], ["Ga", 0.1667, 0.8333, 0.4846], ["Ga", 0.0, 0.0, 0.4846], ["Ga", 0.1667, 0.3333, 0.4846], ["Ga", 0.3333, 0.6667, 0.4846], ["Ga", 0.3333, 0.1667, 0.4846], ["Ga", 0.5, 0.5, 0.4846], ["Ga", 0.6667, 0.8333, 0.4846], ["Ga", 0.5, 0.0, 0.4846], ["Ga", 0.6667, 0.3333, 0.4846], ["Ga", 0.8333, 0.6667, 0.4846], ["Ga", 0.8333, 0.1667, 0.4846], ["N", 0.1667, 0.6667, 0.4711], ["N", 0.3333, 1.0, 0.4711], ["N", 0.1667, 0.1667, 0.4711], ["N", 0.3333, 0.5, 0.4711], ["N", 0.5, 0.8333, 0.4711], ["N", 0.5, 0.3333, 0.4711], ["N", 0.6667, 0.6667, 0.4711], ["N", 0.8333, 1.0, 0.4711], ["N", 0.6667, 0.1667, 0.4711], ["N", 0.8333, 0.5, 0.4711], ["N", 0.0, 0.8333, 0.4711], ["N", 1.0, 0.3333, 0.4711], ["Ga", 0.1667, 0.6667, 0.4296], ["Ga", 0.3333, 1.0, 0.4296], ["Ga", 0.1667, 0.1667, 0.4296], ["Ga", 0.3333, 0.5, 0.4296], ["Ga", 0.5, 0.8333, 0.4296], ["Ga", 0.5, 0.3333, 0.4296], ["Ga", 0.6667, 0.6667, 0.4296], ["Ga", 0.8333, 1.0, 0.4296], ["Ga", 0.6667, 0.1667, 0.4296], ["Ga", 0.8333, 0.5, 0.4296], ["Ga", 0.0, 0.8333, 0.4296], ["Ga", 1.0, 0.3333, 0.4296], ["N", 0.0, 0.5, 0.416], ["N", 0.1667, 0.8333, 0.416], ["N", 0.0, 0.0, 0.416], ["N", 0.1667, 0.3333, 0.416], ["N", 0.3333, 0.6667, 0.416], ["N", 0.3333, 0.1667, 0.416], ["N", 0.5, 0.5, 0.416], ["N", 0.6667, 0.8333, 0.416], ["N", 0.5, 0.0, 0.416], ["N", 0.6667, 0.3333, 0.416], ["N", 0.8333, 0.6667, 0.416], ["N", 0.8333, 0.1667, 0.416], ["Ga", 0.0, 0.5, 0.3745], ["Ga", 0.1667, 0.8333, 0.3745], ["Ga", 0.0, 0.0, 0.3745], ["Ga", 0.1667, 0.3333, 0.3745], ["Ga", 0.3333, 0.6667, 0.3745], ["Ga", 0.3333, 0.1667, 0.3745], ["Ga", 0.5, 0.5, 0.3745], ["Ga", 0.6667, 0.8333, 0.3745], ["Ga", 0.5, 0.0, 0.3745], ["Ga", 0.6667, 0.3333, 0.3745], ["Ga", 0.8333, 0.6667, 0.3745], ["Ga", 0.8333, 0.1667, 0.3745], ["N", 0.1667, 0.6667, 0.361], ["N", 0.3333, 1.0, 0.361], ["N", 0.1667, 0.1667, 0.361], ["N", 0.3333, 0.5, 0.361], ["N", 0.5, 0.8333, 0.361], ["N", 0.5, 0.3333, 0.361], ["N", 0.6667, 0.6667, 0.361], ["N", 0.8333, 1.0, 0.361], ["N", 0.6667, 0.1667, 0.361], ["N", 0.8333, 0.5, 0.361], ["N", 0.0, 0.8333, 0.361], ["N", 1.0, 0.3333, 0.361], ["H", 0.3333, 1.0, 0.3393], ["H", 0.1667, 0.1667, 0.3393], ["H", 0.3333, 0.5, 0.3393], ["H", 0.5, 0.8333, 0.3393], ["H", 0.6667, 0.6667, 0.3393], ["H", 0.6667, 0.1667, 0.3393], ["H", 0.8333, 0.5, 0.3393], ["H", 0.0, 0.8333, 0.3393], ["H", 1.0, 0.3333, 0.3393], ["Ga", 0.0058, 0.5024, 0.9986], ["Ga", 0.1605, 0.8275, 0.0009], ["Ga", 0.0014, 0.0004, 0.9988], ["Ga", 0.1653, 0.3314, 0.0027], ["Ga", 0.3302, 0.6632, 0.0023], ["Ga", 0.3329, 0.1626, 0.001], ["Ga", 0.4996, 0.5017, 0.9986], ["Ga", 0.6687, 0.8346, 0.0], ["Ga", 0.496, 0.9937, 0.0007], ["Ga", 0.6655, 0.3339, 0.9999], ["Ga", 0.8369, 0.6667, 0.9961], ["Ga", 0.8283, 0.1687, 0.9996], ["N", 0.1651, 0.6648, 0.0149], ["N", 0.3314, 0.9958, 0.0138], ["N", 0.167, 0.163, 0.0141], ["N", 0.3349, 0.4984, 0.0147], ["N", 0.5013, 0.8315, 0.014], ["N", 0.4987, 0.3335, 0.013], ["N", 0.6698, 0.6672, 0.0121], ["N", 0.8347, 0.0038, 0.0124], ["N", 0.6611, 0.1642, 0.0135], ["N", 0.8353, 0.5006, 0.0119], ["N", 0.9951, 0.8327, 0.0132], ["N", 0.9957, 0.332, 0.0136], ["Ga", 0.1659, 0.666, 0.0555], ["Ga", 0.333, 0.9992, 0.0551], ["Ga", 0.1664, 0.1655, 0.0552], ["Ga", 0.3344, 0.4999, 0.0554], ["Ga", 0.5006, 0.8333, 0.0553], ["Ga", 0.4999, 0.3339, 0.0546], ["Ga", 0.6678, 0.6665, 0.054], ["Ga", 0.834, 0.0009, 0.0544], ["Ga", 0.666, 0.1665, 0.0549], ["Ga", 0.8343, 0.5011, 0.0539], ["Ga", 0.9983, 0.8329, 0.0545], ["Ga", 0.9988, 0.3336, 0.0549], ["N", 0.0, 0.5, 0.0686], ["N", 0.1667, 0.8333, 0.0686], ["N", 0.0, 0.0, 0.0686], ["N", 0.1667, 0.3333, 0.0686], ["N", 0.3333, 0.6667, 0.0686], ["N", 0.3333, 0.1667, 0.0686], ["N", 0.5, 0.5, 0.0686], ["N", 0.6667, 0.8333, 0.0686], ["N", 0.5, 0.0, 0.0686], ["N", 0.6667, 0.3333, 0.0686], ["N", 0.8333, 0.6667, 0.0686], ["N", 0.8333, 0.1667, 0.0686], ["Ga", 0.0, 0.5, 0.1101], ["Ga", 0.1667, 0.8333, 0.1101], ["Ga", 0.0, 0.0, 0.1101], ["Ga", 0.1667, 0.3333, 0.1101], ["Ga", 0.3333, 0.6667, 0.1101], ["Ga", 0.3333, 0.1667, 0.1101], ["Ga", 0.5, 0.5, 0.1101], ["Ga", 0.6667, 0.8333, 0.1101], ["Ga", 0.5, 0.0, 0.1101], ["Ga", 0.6667, 0.3333, 0.1101], ["Ga", 0.8333, 0.6667, 0.1101], ["Ga", 0.8333, 0.1667, 0.1101], ["N", 0.1667, 0.6667, 0.1237], ["N", 0.3333, 1.0, 0.1237], ["N", 0.1667, 0.1667, 0.1237], ["N", 0.3333, 0.5, 0.1237], ["N", 0.5, 0.8333, 0.1237], ["N", 0.5, 0.3333, 0.1237], ["N", 0.6667, 0.6667, 0.1237], ["N", 0.8333, 1.0, 0.1237], ["N", 0.6667, 0.1667, 0.1237], ["N", 0.8333, 0.5, 0.1237], ["N", 0.0, 0.8333, 0.1237], ["N", 1.0, 0.3333, 0.1237], ["Ga", 0.1667, 0.6667, 0.1652], ["Ga", 0.3333, 1.0, 0.1652], ["Ga", 0.1667, 0.1667, 0.1652], ["Ga", 0.3333, 0.5, 0.1652], ["Ga", 0.5, 0.8333, 0.1652], ["Ga", 0.5, 0.3333, 0.1652], ["Ga", 0.6667, 0.6667, 0.1652], ["Ga", 0.8333, 1.0, 0.1652], ["Ga", 0.6667, 0.1667, 0.1652], ["Ga", 0.8333, 0.5, 0.1652], ["Ga", 0.0, 0.8333, 0.1652], ["Ga", 1.0, 0.3333, 0.1652], ["N", 0.0, 0.5, 0.1787], ["N", 0.1667, 0.8333, 0.1787], ["N", 0.0, 0.0, 0.1787], ["N", 0.1667, 0.3333, 0.1787], ["N", 0.3333, 0.6667, 0.1787], ["N", 0.3333, 0.1667, 0.1787], ["N", 0.5, 0.5, 0.1787], ["N", 0.6667, 0.8333, 0.1787], ["N", 0.5, 0.0, 0.1787], ["N", 0.6667, 0.3333, 0.1787], ["N", 0.8333, 0.6667, 0.1787], ["N", 0.8333, 0.1667, 0.1787], ["Ga", 0.0, 0.5, 0.2202], ["Ga", 0.1667, 0.8333, 0.2202], ["Ga", 0.0, 0.0, 0.2202], ["Ga", 0.1667, 0.3333, 0.2202], ["Ga", 0.3333, 0.6667, 0.2202], ["Ga", 0.3333, 0.1667, 0.2202], ["Ga", 0.5, 0.5, 0.2202], ["Ga", 0.6667, 0.8333, 0.2202], ["Ga", 0.5, 0.0, 0.2202], ["Ga", 0.6667, 0.3333, 0.2202], ["Ga", 0.8333, 0.6667, 0.2202], ["Ga", 0.8333, 0.1667, 0.2202], ["N", 0.1667, 0.6667, 0.2338], ["N", 0.3333, 1.0, 0.2338], ["N", 0.1667, 0.1667, 0.2338], ["N", 0.3333, 0.5, 0.2338], ["N", 0.5, 0.8333, 0.2338], ["N", 0.5, 0.3333, 0.2338], ["N", 0.6667, 0.6667, 0.2338], ["N", 0.8333, 1.0, 0.2338], ["N", 0.6667, 0.1667, 0.2338], ["N", 0.8333, 0.5, 0.2338], ["N", 0.0, 0.8333, 0.2338], ["N", 1.0, 0.3333, 0.2338], ["H", 0.3333, 1.0, 0.2554], ["H", 0.1667, 0.1667, 0.2554], ["H", 0.3333, 0.5, 0.2554], ["H", 0.5, 0.8333, 0.2554], ["H", 0.6667, 0.6667, 0.2554], ["H", 0.6667, 0.1667, 0.2554], ["H", 0.8333, 0.5, 0.2554], ["H", 0.0, 0.8333, 0.2554], ["H", 1.0, 0.3333, 0.2554], ["O", 0.034, 0.6794, 0.6879], ["O", 0.2773, 0.4525, 0.7486], ["Ho", 0.1841, 0.2003, 0.6621], ["O", 0.5634, 0.695, 0.8514], ["Ho", 0.0322, 0.6792, 0.9271], ["Ho", 0.4777, 0.8127, 0.8289], ["Zn", 0.18, 0.1815, 0.9462], ["O", 0.7956, 0.1713, 0.9594], ["O", 0.7824, 0.5298, 0.8346], ["O", 0.5575, 0.079, 0.7408], ["Zn", 0.7049, 0.5517, 0.7535], ["Zn", 0.6125, 0.1407, 0.942], ["O", 0.5397, 0.7029, 0.6797], ["Ho", 0.7079, 0.4173, 0.8765], ["Zn", 0.7974, 0.1879, 0.8367], ["O", 0.862, 0.4383, 0.9064], ["Ho", 0.9119, 0.9349, 0.7876], ["Zn", 0.5476, 0.0654, 0.8736], ["O", 0.3363, 0.1731, 0.7426], ["Ho", 0.4885, 0.3285, 0.9344], ["O", 0.5175, 0.201, 0.68], ["Zn", 0.5028, 0.3336, 0.6514], ["Zn", 0.1421, 0.0267, 0.7274], ["O", 0.8317, 0.8364, 0.8305], ["Zn", 0.9917, 0.6922, 0.7626], ["Zn", 0.742, 0.8734, 0.8644], ["O", 0.1598, 0.5043, 0.6874], ["O", 0.676, 0.8435, 0.6327], ["O", 0.6588, 0.3235, 0.9604], ["Ho", 0.3027, 0.6294, 0.7724], ["Ho", 0.3685, 0.0179, 0.768], ["O", 0.0069, 0.0217, 0.9592], ["Zn", 0.9137, 0.7245, 0.8466], ["O", 0.7363, 0.9363, 0.7714], ["O", 0.6742, 0.8484, 0.96], ["Zn", 0.3043, 0.9658, 0.9455], ["O", 0.8473, 0.5087, 0.7438], ["Zn", 0.1141, 0.6629, 0.8145], ["Ho", 0.6892, 0.6869, 0.9335], ["O", 0.163, 0.3254, 0.9647], ["Zn", 0.6354, 0.662, 0.6479], ["O", 0.1555, 0.3299, 0.6334], ["Ho", 0.346, 0.3303, 0.773], ["O", 0.8389, 0.1801, 0.6349], ["Zn", 0.988, 0.1789, 0.7277], ["O", 0.1631, 0.8607, 0.7471], ["O", 0.4506, 0.9035, 0.7901], ["O", 0.5914, 0.6085, 0.7329], ["O", 0.664, 0.3305, 0.632], ["O", 0.819, 0.652, 0.6365], ["O", 0.3478, 0.846, 0.6866], ["O", 0.8442, 0.7281, 0.7756], ["O", 0.1447, 0.8166, 0.963], ["O", 0.4973, 0.6653, 0.7933], ["O", 0.2915, 0.3107, 0.9136], ["Zn", 0.1767, 0.6481, 0.657], ["Zn", 0.5928, 0.7564, 0.7579], ["Ho", 0.6205, 0.3169, 0.8119], ["O", 0.9839, 0.3035, 0.8502], ["Zn", 0.6943, 0.7344, 0.7051], ["O", 0.3311, 0.1686, 0.6335], ["Zn", 0.6748, 0.1807, 0.6547], ["O", 0.4798, 0.9703, 0.9602], ["Ho", 0.6441, 0.6188, 0.817], ["O", 0.9838, 0.7481, 0.885], ["O", 0.2109, 0.1027, 0.8616], ["O", 0.2444, 0.4348, 0.8682], ["O", 0.6734, 0.9967, 0.8491], ["O", 0.8549, 0.8563, 0.6878], ["Ho", 0.8252, 0.0106, 0.6634], ["O", 0.3274, 0.6556, 0.964], ["O", 0.0684, 0.5702, 0.7766], ["Zn", 0.6514, 0.0495, 0.7747], ["O", 0.0054, 0.1832, 0.6866], ["O", 0.1699, 0.8377, 0.6349], ["O", 0.0404, 0.0765, 0.7521], ["O", 0.1431, 0.5791, 0.9036], ["Ho", 0.3535, 0.0056, 0.658], ["Zn", 0.8499, 0.3654, 0.9442], ["Zn", 0.1715, 0.4218, 0.83], ["O", 0.4008, 0.169, 0.8007], ["Zn", 0.3298, 0.235, 0.8336], ["O", 0.3316, 0.1484, 0.9607], ["O", 0.5567, 0.1863, 0.9066], ["O", 0.51, 0.4061, 0.8453], ["Zn", 0.0129, 0.3451, 0.6554], ["O", 0.0961, 0.8098, 0.8262], ["O", 0.8438, 0.6678, 0.9565], ["Ho", 0.9745, 0.4808, 0.7097], ["O", 0.1808, 0.0021, 0.6881], ["O", 0.6528, 0.2342, 0.851], ["Zn", 0.4983, 0.8207, 0.6528], ["Zn", 0.7122, 0.1938, 0.7133], ["Zn", 0.1931, 0.8202, 0.7088], ["O", 0.5151, 0.5069, 0.9594], ["Zn", 0.487, 0.8009, 0.946], ["O", 0.6113, 0.5029, 0.9044], ["Ho", 0.9948, 0.822, 0.6612], ["Zn", 0.4264, 0.2421, 0.7083], ["Zn", 0.997, 0.4007, 0.8868], ["O", 0.7776, 0.8759, 0.9039], ["O", 0.5066, 0.4883, 0.6327], ["O", 0.0058, 0.5056, 0.6344], ["Zn", 0.8304, 0.4828, 0.6493], ["O", 0.9912, 0.236, 0.9106], ["O", 0.334, 0.6853, 0.6335], ["O", 0.3642, 0.3531, 0.6881], ["O", 0.6677, 0.0323, 0.6884], ["Ho", 0.8591, 0.0442, 0.9345], ["O", 0.003, 0.0048, 0.6368], ["O", 0.5733, 0.4476, 0.7837], ["Zn", 0.8914, 0.3835, 0.77], ["O", 0.8936, 0.28, 0.7357], ["O", 0.442, 0.6726, 0.9118], ["O", 0.4287, 0.7424, 0.7354], ["Ho", 0.2245, 0.4888, 0.9349], ["O", 0.8206, 0.3504, 0.6809], ["O", 0.0237, 0.5054, 0.9593], ["O", 0.2237, 0.3006, 0.8102], ["O", 0.257, 0.6205, 0.8205], ["O", 0.7566, 0.236, 0.7947], ["O", 0.3856, 0.8824, 0.8627], ["Ho", 0.3607, 0.5392, 0.7053], ["Zn", 0.3237, 0.7456, 0.8949], ["Ho", 0.1254, 0.2261, 0.879], ["O", 0.2484, 0.865, 0.9107], ["Ho", 0.4536, 0.5229, 0.879], ["O", 0.5202, 0.0029, 0.634], ["Zn", 0.5075, 0.9107, 0.7131], ["Ho", 0.1906, 0.903, 0.8683]]}, "definitions": "The barrier for holes is the channel's valence edge less the insulator's, and that for electrons is the insulator's conduction edge less the channel's. By our own rule, the glass's valence edge passes over one filled level for every 20 anions, which in oxides usually puts it 0.2 to 0.7 eV under the highest, and with nitrogen can put it further. Its conduction edge passes over up to as many empty levels that are spread over fewer than ten atoms.", "run_times": ["r²SCAN and HSE06 on the channel's crystal in our DFT code (4 atoms): 11 s on 16 vCPUs (Intel Xeon).", "melt, quench and vibrations of the glass with PET-MAD, 6 runs (121 atoms): 2,553 to 4,402 s each on 4 vCPUs (AMD EPYC).", "r²SCAN relaxation of the glass in our DFT code, 6 runs (121 atoms): 184 to 1,174 s each on 16 vCPUs (AMD EPYC, Intel Xeon).", "levels of the glass in our DFT code, once with HSE06 and twice with dielectric-dependent PBE0, 6 runs (121 atoms): 358 to 782 s each on 16 vCPUs (AMD EPYC, Intel Xeon).", "melt and quench of the insulator on the channel with PET-MAD, 10 runs (298 atoms): 1,143 to 1,943 s each on 16 vCPUs (AMD EPYC).", "r²SCAN relaxation of the stack in our DFT code, 10 runs (388 atoms): 489 to 1,181 s each on 16 vCPUs (AMD EPYC, Intel Xeon)."]}